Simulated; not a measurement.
{"formula": "Sc3Zr3RuBi2", "space_group": "P-62m", "property": "relaxed structure and formation energy", "method": {"name": "r²SCAN", "program": "dft", "known_error": "On compounds other than oxides and halides in our tests, it missed measured formation enthalpies by 0.06 eV per atom and volumes by 1.6% on average. Its competing phases and elements may have used any of our builds. Put on one zero, their energies agreed within 0.13 meV per atom in nine of ten, but about one magnetic run in fifty ended in another state."}, "notes": ["A learned potential took the relaxation's first steps, and DFT finished it. No distortion of lower symmetry was looked for, except any that an order of spins or orbitals brings, so the crystal may be unstable against one.", "The values with spin–orbit coupling rest on a further run, with no atom moved. All the others leave it out. In our tests on four compounds of Pb, formation energies lay 0.12 eV per atom below measured enthalpies on average without the coupling, and 0.03 below with it.", "The hull is built from a list of measured and predicted phases of these elements, in the same method. Most of those were relaxed by a learned potential and then loosely by DFT, which in a few left the potential's cell as it was.", "In our tests the cohesive energies of 22 transition metals missed by 0.4 eV per atom on average, and a compound carries its elements' errors in proportion.", "Without spin–orbit coupling, which lowers free atoms of Tl, Pb, Bi and Po, the cohesive energy is too high.", "The states at the Fermi level are averaged over about 0.1 eV.", "Our list of phases has no other structure of this formula, so none was compared."], "structure": {"cell": {"a": 7.819, "c": 3.813}, "sites": [["Sc", "3f", 0.2371, 0, 0], ["Zr", "3g", 0.6116, 0, 0.5], ["Ru", "1b", 0, 0, 0.5], ["Bi", "2c", "1/3", "2/3", 0]], "relaxed_in": "r²SCAN", "before_relaxation": {"source": "a calculated one from the Open Quantum Materials Database", "space_group": "P-62m", "cell": {"a": 7.845, "c": 3.804}, "sites": [["Sc", "3f", 0.2382, 0, 0], ["Zr", "3g", 0.6127, 0, 0.5], ["Ru", "1b", 0, 0, 0.5], ["Bi", "2c", "1/3", "2/3", 0]]}}, "values": {"formation_energy_eV_per_atom": -0.475, "energy_above_hull_meV_per_atom": 107, "cohesive_energy_eV_per_atom": 4.92, "band_gap_eV": 0.0, "states_at_fermi_level_per_eV_per_atom": 0.85, "unenhanced_sommerfeld_coefficient_mJ_per_K2_per_mol_of_atoms": 1.99, "density_g_per_cm3": 7.63, "volume_Å3_per_atom": 22.43, "magnetic_order": "none", "formation_energy_with_spin_orbit_eV_per_atom": -0.454, "band_gap_with_spin_orbit_eV": 0.0, "states_at_fermi_level_with_spin_orbit_per_eV_per_atom": 0.85, "dimensions_of_bonding": 3, "is_polar": false, "nearest_neighbours_Å": {"Sc–Ru": 2.66, "Zr–Ru": 3.04, "Sc–Bi": 3.05}, "neighbours": {"Sc": "2 Ru at 2.66 Å (92° apart), 2 Bi at 3.05 Å, 2 Sc at 3.21 Å and 6 Zr (4 at 3.27 and 2 at 3.49 Å)", "Zr": "1 Ru at 3.04 Å, 4 Bi at 3.08 Å and 6 Sc (4 at 3.27 and 2 at 3.49 Å)", "Ru": "6 Sc at 2.66 Å and 3 Zr at 3.04 Å", "Bi": "3 Sc at 3.05 Å and 6 Zr at 3.08 Å"}, "shortest_distances_of_other_pairs_Å": {"Zr–Zr": 3.81, "Ru–Ru": 3.81, "Bi–Bi": 3.81}, "lowest_mixture_of_other_formulas": [{"formula": "ScZr2Bi", "space_group": "Cmcm", "share_of_atoms": 0.444, "formation_energy_eV_per_atom": -0.455, "structure_is_from": "Alexandria"}, {"formula": "Sc2Bi", "space_group": "P4/nmm", "share_of_atoms": 0.333, "formation_energy_eV_per_atom": -0.66, "structure_is_by_analogy": true}, {"formula": "ZrRu", "space_group": "Pm-3m", "share_of_atoms": 0.222, "formation_energy_eV_per_atom": -0.72, "structure_is_from": "the Materials Project"}], "energy_above_that_mixture_meV_per_atom": 107}, "notes_on_the_results": {"notes": ["The formation energy is relative to hcp Sc (ferromagnetic in r²SCAN, unlike the real metal; the moments lower that metal by about 40 meV per Sc atom), ω-Zr (lower in r²SCAN than its usual form), hcp Ru and rhombohedral Bi.", "No lower state came from starting with parallel or opposed spins. The first, coarse run had moments, which died in the relaxation."]}, "run_times": {"relaxation_and_ground_state": ["The learned potential PET-MAD, first guess at the structure, which DFT may not use (9 atoms): 14 s on 4 vCPUs (AMD EPYC).", "r²SCAN single point, 15 runs (9 atoms): from 15 s (225 k-points, light settings) to 1.7 min (225 k-points, spin-polarised, light settings) on 4 vCPUs (Intel Xeon), summing to 11 min.", "r²SCAN single point, 3 runs (18 atoms, spin-polarised, light settings): from 21 s (5×5×5 k-mesh) to 69 s (162 k-points) on 16 vCPUs (Intel Xeon), summing to 2.5 min.", "r²SCAN relaxation, 2 runs (9 atoms, 250 k-points, spin-polarised, 5 steps): 28 to 32 s each on 16 vCPUs (Intel Xeon).", "r²SCAN single point with band energies (9 atoms, 250 k-points, bands at 128 k-points): 23 s on 16 vCPUs (Intel Xeon).", "r²SCAN single point with density of states (9 atoms, 128 k-points, 1,024-point k-mesh for the density of states): 31 s on 4 vCPUs (Intel Xeon).", "r²SCAN+SOC single point with density of states (9 atoms, 128 k-points, 1,024-point k-mesh for the density of states): 36 s on 16 vCPUs (Intel Xeon).", "Together these used 2.0 vCPU-hours."]}}